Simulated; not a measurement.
{"formula": "TlBO2", "space_group": "P4_1", "property": "core-level binding energy in X-ray photoemission", "of": {"line": "O 1s"}, "method": {"name": "HSE06 without the valence electrons' spin–orbit coupling, with a core electron taken out of one atom in a supercell of 64 atoms, and the valence electrons relaxed (ΔSCF)", "program": "dft", "known_error": "In our tests without moments, this calculation in HSE06 missed 25 measured lines of B to Ti by 0.45 eV on average, mostly on the low side."}, "notes": ["The hole leaves the supercell charged. The DFT code adds 0.54 eV for its periodic images, with the electrons' permittivity of 3.7 to 4.0 that it gives in r²SCAN.", "Counted from the valence band's top, an energy tells as much of that top as of the atom's charge, and a spectrum that is counted from the Fermi level would lie higher.", "The sites of O are numbered as the structure lists them, and a value without a site is the mean over its atoms.", "The energies are the calculation's own, with no measured line to set their scale. In the supercell, the DFT code's search for a lower state of the electrons was off. Satellites, vibrations and surfaces are left out.", "The remaining notes are on the crystal's structure and ground state.", "The gap in r²SCAN is typically 20 to 30% too narrow, by our tests.", "With spin–orbit coupling a gap in r²SCAN is usually too narrow, so it needn't be nearer the real one than the gap without."], "values": {"binding_energy_from_the_valence_band_top_eV": 528.2, "binding_energy_from_the_valence_band_top_by_site_eV": {"O1": 527.21, "O2": 528.7, "O3": 528.61, "O4": 528.28}, "counted_from": "the valence band's top"}, "structure": {"cell": {"a": 7.423, "c": 9.381}, "sites": [["Tl", "4a", 0.0253, 0.2624, 0], ["Tl", "4a", 0.2664, 0.732, 0.1598], ["B", "4a", 0.1376, 0.5386, 0.7349], ["B", "4a", 0.406, 0.4532, 0.8847], ["O", "4a", 0.0411, 0.4504, 0.2134], ["O", "4a", 0.212, 0.499, 0.8666], ["O", "4a", 0.2545, 0.5736, 0.622], ["O", "4a", 0.4614, 0.5149, 0.025]], "relaxed_in": "r²SCAN", "starting_structure": "a measured one from the Crystallography Open Database"}, "ground_state": {"method": "r²SCAN", "program": "dft", "energy_above_hull_meV_per_atom": 0, "magnetic_order": "none"}, "notes_on_the_results": {"notes": ["The same calculation in plain r²SCAN gives a mean of 529.33 eV. Part of that difference is the core's own, and alike in all of the element's crystals.", "The energies include +0.06 eV, by which a finer search of the k-points moves their zero in the ground state's own functional."]}, "run_times": {"this_property": ["HSE06 single point (32 atoms, 18 k-points): 43 s on 16 vCPUs (AMD EPYC).", "r²SCAN DFPT permittivity and Born charges with their ground state (32 atoms, 3×3×3 k-mesh, further k-points of its own for the field's response): 18 s on 16 vCPUs (AMD EPYC).", "pydefect, image-charge correction: 2 s on 4 vCPUs (AMD EPYC).", "HSE06 ΔSCF core-level binding energy from a ground state and a spin-polarised core-hole run, 4 runs (64 atoms, 9 k-points): 36 to 48 min each on 32 vCPUs, summing to 2.8 h.", "r²SCAN single point (32 atoms, 18 k-points): 16 s on 4 vCPUs (AMD EPYC).", "r²SCAN ΔSCF core-level binding energy from a ground state and a spin-polarised core-hole run, 4 runs (64 atoms, 9 k-points): 61 to 85 s each on 16 vCPUs (AMD EPYC), summing to 5.0 min.", "Together these used 90 vCPU-hours."]}}